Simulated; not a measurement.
{"formula": "BaSrZnGa", "space_group": "R3m", "property": "magnetic moments under pressure", "method": {"name": "r²SCAN+rVV10, from cells of slightly less and more volume with the shape and atoms relaxed, at 0 K", "program": "dft", "known_error": "In our tests of r²SCAN on three strongly magnetic metals, the net moment's fall with pressure was within 12% of the measured one in two of them, but three times too small in YFe₂, and in 29 crystals whose d ln m/d ln V was 1 or more, another meta-GGA found no magnetic order in half, and typically differed by a factor of two in the rest."}, "notes": ["Its molecules, chains or layers are only weakly bound to one another, so the modulus, and any slope per GPa, is rough.", "The remaining notes are on the crystal's structure and ground state.", "r²SCAN+rVV10 can give a metal moments that are too large, or that the real one lacks, and can choose the wrong order."], "caution": "Some of these results are doubtful; see the notes after them.", "values": {"log_moment_slope_with_log_volume": null, "hydrostatic_bulk_modulus_GPa": 18.3}, "structure": {"cell": {"a": 4.483, "c": 24.904}, "sites": [["Ba", "3a", 0, 0, 0], ["Sr", "3a", 0, 0, 0.1739], ["Zn", "3a", 0, 0, 0.4257], ["Ga", "3a", 0, 0, 0.7581]], "relaxed_in": "r²SCAN+rVV10", "starting_structure": "a calculated one from the Alexandria database"}, "ground_state": {"method": "r²SCAN+rVV10", "program": "dft", "energy_above_hull_meV_per_atom": 15, "magnetic_order": "ferromagnetic", "kind_of_order_is_decided_in_this_method": false}, "notes_on_the_results": {"notes": ["With 2% less and more volume (steps of 0.02 in ln V), and the shape and atoms relaxed, in the same magnetic order, the pressure changes by +0.38 and −0.35 GPa, which is a bulk modulus of 18.3 GPa. Each 1% of volume changes a by 0.24% and c by 0.52%.", "The integral of the spin density's size, which is 0.23 μB per atom, changes by −2.36% when squeezed and by +1.40% when stretched. Those make no single slope, as where the spin state changes. The squeezed side alone gives a d ln m/d ln V of 1.18 and the stretched side 0.70, and neither counts as a result.", "The remaining notes are on the crystal's structure and ground state.", "The magnetic order is undecided, since no order with opposed spins was tried."]}, "run_times": {"this_property": ["r²SCAN+rVV10 relaxation in a fixed cell, 5 runs (4 atoms, 1,728 k-points, spin-polarised): from 40 s (1 step) to 74 s (4 steps) on 16 vCPUs (AMD EPYC), summing to 4.4 min."]}}